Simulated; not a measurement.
{"formula": "Na2BSO4F3", "space_group": "P-1", "property": "phonon spectrum", "method": {"name": "harmonic phonons by finite displacements in r²SCAN", "program": "The DFT code for the forces and phonopy 4.13 for the interpolation, with our own scripts for the force constants and sums", "known_error": "In our tests of r²SCAN on insulators without moments, the highest optical frequency at Γ, without any longitudinal shift, was typically 1.3% from the measured one (91 crystals) and the entropy at 298 K 1.2% (62), with nine in ten within about 6 and 4%, but one soft polar mode was 30% too low."}, "notes": ["The force constants are from frozen waves at 8 distinct wavevectors, on a superlattice that is at least 13 Å across.", "The LO–TO splitting is from Born charges and ε∞ found by perturbation theory with r²SCAN.", "The optical frequencies at Γ are without the shift of the longitudinal modes.", "The sums over the modes are given whether or not the crystal survives to each temperature, and leave out anharmonicity and thermal expansion.", "An instability between the calculated wavevectors could be missed, as could a weak one to a uniform strain.", "The Debye temperature is that of a Debye spectrum with the same mean frequency, and can lie far from the usual one, which rests on the sound waves.", "The dispersion's lines are in the reciprocal axes of the conventional cell, and run from Γ up to the wave that doubles the primitive cell. A point with * is interpolated, which is least sure for the lowest branches, and can make a real mode imaginary. At ζ = 0 the longitudinal modes have their shift for that direction.", "Wavevectors q are in the reciprocal axes of the conventional cell.", "The remaining notes are on the crystal's structure and ground state.", "The gap in r²SCAN is typically 20 to 30% too narrow, by our tests."], "values": {"has_imaginary_modes": false, "highest_frequency_cm-1": 1291, "optical_frequencies_at_gamma_cm-1": [60, 67, 80, 89, 97, 99, 103, 108, 115, 119, 126, 128, 131, 148, 164, 166, 177, 182, 189, 197, 204, 211, 213, 221, 234, 247, 251, 312, 318, 322, 334, 350, 357, 433, 441, 464, 468, 511, 517, 528, 530, 589, 597, 598, 614, 644, 644, 728, 733, 925, 926, 973, 977, 1032, 1039, 1086, 1103, 1123, 1125, 1188, 1200, 1233, 1243], "highest_longitudinal_frequency_at_gamma_cm-1": 1291, "frequencies_at_zone_boundary_cm-1": {"q = (0, 0, 1/2)": [37, 56, 63, 78, 81, 96, 97, 104, 106, 117, 118, 126, 128, 131, 134, 142, 150, 161, 166, 167, 179, 182, 187, 195, 205, 206, 234, 236, 244, 254, 314, 315, 327, 335, 353, 354, 436, 438, 465, 469, 514, 514, 529, 529, 589, 598, 608, 611, 643, 645, 732, 733, 925, 929, 976, 983, 1029, 1039, 1096, 1100, 1126, 1156, 1189, 1198, 1259, 1264], "q = (1/2, 0, 1/2)": [42, 66, 68, 89, 92, 95, 98, 103, 113, 113, 123, 126, 127, 136, 137, 143, 147, 156, 162, 172, 172, 175, 186, 191, 199, 206, 236, 241, 244, 252, 310, 316, 324, 337, 351, 356, 435, 438, 463, 469, 514, 516, 529, 534, 590, 596, 602, 616, 643, 645, 728, 738, 932, 941, 979, 980, 1032, 1038, 1092, 1099, 1132, 1141, 1190, 1202, 1228, 1289], "q = (1/2, 0, 0)": [44, 47, 51, 66, 77, 79, 85, 100, 101, 108, 110, 117, 119, 126, 132, 146, 148, 157, 161, 169, 174, 181, 201, 201, 210, 214, 234, 238, 246, 248, 311, 317, 331, 333, 354, 355, 437, 437, 463, 468, 514, 516, 529, 532, 587, 597, 602, 621, 644, 644, 732, 737, 921, 944, 972, 998, 1035, 1063, 1093, 1104, 1122, 1134, 1203, 1210, 1246, 1246], "q = (0, 1/2, 0)": [48, 49, 61, 68, 78, 87, 87, 98, 106, 108, 114, 116, 122, 131, 136, 141, 148, 157, 168, 177, 187, 193, 200, 206, 215, 217, 218, 227, 238, 245, 317, 319, 323, 333, 353, 355, 437, 437, 465, 466, 511, 517, 526, 534, 592, 597, 609, 615, 644, 645, 731, 735, 930, 941, 976, 985, 1035, 1073, 1091, 1097, 1124, 1128, 1204, 1213, 1240, 1254], "q = (1/2, 1/2, 1/2)": [65, 75, 87, 89, 96, 98, 105, 105, 113, 116, 121, 122, 124, 137, 140, 145, 147, 152, 167, 170, 179, 181, 188, 194, 198, 199, 223, 231, 250, 251, 315, 316, 322, 337, 353, 354, 437, 437, 463, 470, 510, 521, 528, 533, 591, 596, 601, 615, 643, 645, 733, 735, 919, 949, 981, 984, 1032, 1035, 1088, 1098, 1114, 1138, 1181, 1226, 1236, 1278], "q = (1/2, 1/2, 0)": [65, 66, 71, 79, 82, 85, 91, 93, 106, 109, 118, 122, 123, 133, 136, 136, 145, 145, 165, 169, 179, 191, 203, 203, 213, 214, 220, 235, 236, 244, 314, 318, 327, 333, 349, 359, 433, 440, 466, 466, 512, 518, 529, 532, 590, 595, 608, 612, 642, 647, 729, 739, 923, 949, 979, 995, 1042, 1046, 1087, 1099, 1125, 1131, 1182, 1232, 1245, 1248], "q = (0, 1/2, 1/2)": [67, 75, 81, 89, 92, 99, 108, 110, 115, 117, 118, 123, 123, 135, 139, 139, 145, 148, 159, 170, 175, 185, 193, 197, 204, 216, 218, 228, 238, 252, 315, 320, 327, 336, 353, 354, 434, 440, 462, 468, 510, 518, 529, 529, 591, 595, 600, 621, 643, 644, 727, 739, 926, 936, 967, 994, 1033, 1037, 1089, 1102, 1131, 1131, 1194, 1214, 1236, 1272]}, "dispersion_cm-1": {"(ζ, 0, 0)": {"ζ = 0": [0, 0, 0, 60, 67, 80, 89, 97, 100, 105, 109, 115, 119, 127, 131, 143, 148, 164, 166, 177, 189, 190, 198, 204, 211, 213, 234, 239, 248, 251, 312, 319, 323, 334, 350, 357, 433, 441, 464, 468, 511, 517, 528, 532, 589, 598, 614, 620, 644, 645, 733, 733, 926, 943, 977, 999, 1032, 1069, 1093, 1103, 1125, 1133, 1200, 1210, 1243, 1244], "ζ = 1/4*": [25, 29, 57, 65, 67, 80, 87, 95, 102, 103, 109, 116, 117, 130, 135, 136, 148, 161, 166, 175, 181, 183, 199, 204, 211, 213, 234, 239, 247, 249, 313, 316, 325, 337, 350, 357, 435, 440, 463, 468, 513, 517, 528, 532, 588, 598, 607, 621, 643, 645, 732, 736, 924, 944, 974, 999, 1033, 1066, 1093, 1103, 1123, 1133, 1201, 1210, 1244, 1245], "ζ = 1/2": [44, 47, 51, 66, 77, 79, 85, 100, 101, 108, 110, 117, 119, 126, 132, 146, 148, 157, 161, 169, 174, 181, 201, 201, 210, 214, 234, 238, 246, 248, 311, 317, 331, 333, 354, 355, 437, 437, 463, 468, 514, 516, 529, 532, 587, 597, 602, 621, 644, 644, 732, 737, 921, 944, 972, 998, 1035, 1063, 1093, 1104, 1122, 1134, 1203, 1210, 1246, 1246]}, "(0, ζ, 0)": {"ζ = 0": [0, 0, 0, 60, 67, 80, 89, 97, 102, 103, 109, 115, 119, 127, 129, 131, 148, 166, 167, 178, 189, 195, 202, 204, 211, 213, 224, 234, 251, 270, 312, 319, 323, 334, 350, 357, 433, 441, 464, 468, 511, 517, 528, 531, 592, 598, 608, 614, 644, 645, 731, 733, 926, 943, 977, 988, 1032, 1075, 1086, 1103, 1125, 1125, 1200, 1214, 1243, 1256], "ζ = 1/4*": [27, 33, 55, 66, 74, 83, 91, 94, 102, 106, 110, 115, 119, 129, 132, 133, 151, 156, 175, 180, 185, 192, 200, 205, 212, 214, 221, 233, 244, 259, 314, 319, 323, 334, 351, 356, 435, 440, 464, 468, 511, 517, 527, 532, 592, 597, 609, 614, 644, 645, 731, 734, 928, 942, 976, 987, 1033, 1074, 1088, 1101, 1124, 1127, 1202, 1213, 1241, 1255], "ζ = 1/2": [48, 49, 61, 68, 78, 87, 87, 98, 106, 108, 114, 116, 122, 131, 136, 141, 148, 157, 168, 177, 187, 193, 200, 206, 215, 217, 218, 227, 238, 245, 317, 319, 323, 333, 353, 355, 437, 437, 465, 466, 511, 517, 526, 534, 592, 597, 609, 615, 644, 645, 731, 735, 930, 941, 976, 985, 1035, 1073, 1091, 1097, 1124, 1128, 1204, 1213, 1240, 1254]}, "(0, 0, ζ)": {"ζ = 0": [0, 0, 0, 60, 67, 80, 89, 97, 99, 104, 109, 115, 119, 128, 130, 131, 148, 164, 166, 177, 182, 189, 204, 211, 212, 218, 233, 234, 251, 264, 312, 318, 323, 334, 350, 358, 433, 441, 464, 470, 511, 517, 528, 531, 589, 598, 605, 614, 644, 644, 732, 733, 925, 926, 977, 979, 1032, 1040, 1097, 1103, 1125, 1160, 1188, 1200, 1243, 1274], "ζ = 1/4*": [27, 34, 64, 69, 82, 82, 89, 96, 104, 107, 110, 120, 124, 128, 131, 132, 149, 161, 169, 173, 182, 189, 194, 203, 208, 215, 230, 237, 250, 258, 313, 317, 325, 335, 351, 356, 434, 440, 464, 469, 512, 516, 528, 530, 589, 598, 607, 613, 643, 645, 732, 733, 924, 929, 976, 982, 1030, 1040, 1096, 1102, 1125, 1158, 1189, 1199, 1249, 1271], "ζ = 1/2": [37, 56, 63, 78, 81, 96, 97, 104, 106, 117, 118, 126, 128, 131, 134, 142, 150, 161, 166, 167, 179, 182, 187, 195, 205, 206, 234, 236, 244, 254, 314, 315, 327, 335, 353, 354, 436, 438, 465, 469, 514, 514, 529, 529, 589, 598, 608, 611, 643, 645, 732, 733, 925, 929, 976, 983, 1029, 1039, 1096, 1100, 1126, 1156, 1189, 1198, 1259, 1264]}}, "density_of_states": {"bin_width_cm-1": 100, "percent_of_modes": [11, 24, 10, 9, 6, 9, 6, 3, 0, 6, 5, 5, 5]}, "mean_frequency_cm-1": 465, "mean_frequency_by_element_cm-1": {"Na": 177, "B": 890, "S": 689, "O": 526, "F": 360}, "debye_temperature_of_the_mean_frequency_K": 893, "widest_gap_cm-1": 179, "branch_groups": [{"branches": 30, "range_cm-1": [0, 277], "kinetic_energy_percent": {"Na": 39, "O": 27, "F": 26}}, {"branches": 4, "range_cm-1": [310, 337], "kinetic_energy_percent": {"F": 68, "O": 23}}, {"branches": 2, "range_cm-1": [349, 359], "kinetic_energy_percent": {"O": 61, "F": 29}}, {"branches": 2, "range_cm-1": [433, 441], "kinetic_energy_percent": {"O": 63, "F": 34}}, {"branches": 2, "range_cm-1": [462, 470], "kinetic_energy_percent": {"F": 69, "O": 24}}, {"branches": 4, "range_cm-1": [510, 534], "kinetic_energy_percent": {"O": 51, "F": 39}}, {"branches": 4, "range_cm-1": [587, 624], "kinetic_energy_percent": {"O": 61, "S": 18, "F": 16}}, {"branches": 2, "range_cm-1": [642, 647], "kinetic_energy_percent": {"O": 63, "F": 19, "S": 15}}, {"branches": 2, "range_cm-1": [727, 740], "kinetic_energy_percent": {"F": 53, "O": 31, "S": 15}}, {"branches": 2, "range_cm-1": [919, 955], "kinetic_energy_percent": {"B": 53, "O": 34, "F": 13}}, {"branches": 4, "range_cm-1": [967, 1079], "kinetic_energy_percent": {"O": 42, "B": 40, "F": 11}}, {"branches": 2, "range_cm-1": [1086, 1104], "kinetic_energy_percent": {"O": 54, "B": 22, "S": 18}}, {"branches": 6, "range_cm-1": [1114, 1291], "kinetic_energy_percent": {"O": 38, "S": 30, "B": 26}}], "zero_point_energy_meV_per_atom": 86.5, "vibrational_free_energy_meV_per_atom": {"50 K": 86, "100 K": 84, "200 K": 74, "298 K": 57, "600 K": -28, "1000 K": -192}, "vibrational_entropy_J_per_K_mol_atoms": {"50 K": 1.9, "100 K": 6.1, "200 K": 13.7, "298 K": 19.8, "600 K": 33.4, "1000 K": 45.0}, "isochoric_heat_capacity_J_per_K_mol_atoms": {"50 K": 3.9, "100 K": 8.5, "200 K": 13.7, "298 K": 16.8, "600 K": 21.6, "1000 K": 23.6}, "isochoric_specific_heat_at_298_K_J_per_g_K": 0.882, "mean_on_site_force_constant_N_per_m": {"Na": 49, "B": 573, "S": 1282, "O": 391, "F": 226}, "rms_displacement_along_one_axis_at_298_K_Å": {"Na": 0.142, "B": 0.114, "S": 0.102, "O": 0.129, "F": 0.142}, "rms_displacement_along_one_axis_at_0_K_Å": {"Na": 0.071, "B": 0.058, "S": 0.046, "O": 0.065, "F": 0.069}, "rms_displacement_by_axis_at_298_K_Å": {"Na": {"a": 0.146, "b": 0.14, "c": 0.143}, "B": {"a": 0.111, "b": 0.118, "c": 0.11}, "S": {"a": 0.101, "b": 0.102, "c": 0.1}, "O": {"a": 0.126, "b": 0.132, "c": 0.127}, "F": {"a": 0.137, "b": 0.146, "c": 0.138}}}, "measured": ["Measured: highest zone-centre phonon 1236 cm⁻¹ (powder, FT-IR)."], "structure": {"cell": {"a": 6.567, "b": 6.574, "c": 6.594, "alpha": 83.92, "beta": 66.82, "gamma": 83.27}, "sites": [["Na", "2i", 0.2386, 0.4155, 0.2644], ["Na", "2i", 0.2263, 0.8488, 0.8895], ["B", "2i", 0.3395, 0.8848, 0.3562], ["S", "2i", 0.269, 0.354, 0.775], ["O", "2i", 0.1487, 0.2022, 0.9467], ["O", "2i", 0.1437, 0.4504, 0.6462], ["O", "2i", 0.3501, 0.5031, 0.8702], ["O", "2i", 0.4745, 0.2391, 0.6042], ["F", "2i", 0.1778, 0.9196, 0.5633], ["F", "2i", 0.2593, 0.7812, 0.2316], ["F", "2i", 0.4103, 0.0737, 0.2405]], "relaxed_in": "r²SCAN", "starting_structure": "a calculated one from the Materials Project"}, "ground_state": {"method": "r²SCAN", "program": "dft", "energy_above_hull_meV_per_atom": 0, "magnetic_order": "none"}, "notes_on_the_results": {"notes": ["The zone's boundary is listed only where a wave doubles the cell. The softest mode there has 30% of its kinetic energy on F, 28% on O, 23% on Na and 14% on S. F moves furthest."]}, "run_times": {"this_property": ["r²SCAN single point, 298 runs: from 6 s (22 atoms, 4×4×4 k-mesh) to 23 s (44 atoms, 32 k-points) on 16 vCPUs (AMD EPYC), summing to 80 min.", "r²SCAN DFPT permittivity and Born charges with their ground state (22 atoms, 48 k-points, further k-points of its own for the field's response): 16 s on 16 vCPUs (AMD EPYC).", "phonopy, phonon spectrum and thermal properties from given force constants (22 atoms): 10 s on 4 vCPUs (AMD EPYC).", "phonopy, phonon density of states from given force constants (22 atoms): 5 s on 4 vCPUs (AMD EPYC).", "phonopy, phonon dispersion from given force constants (22 atoms): 1 s on 4 vCPUs (AMD EPYC).", "Together these used 21 vCPU-hours."]}}